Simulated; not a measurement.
{"formula": "RbCoF3", "space_group": "Cmcm", "property": "dielectric response", "method": {"name": "r²SCAN+U (U = 2.3 eV on Co) finite displacements for the vibrations and the Born charges, by forces and Berry phases, and HSE06 perturbation theory for the electronic permittivity, at 0 K, in its magnetic order", "program": "dft", "known_error": "In our tests of this method on magnetic insulators in which HSE06 gave a value, most of them with a U, the electronic permittivity was typically 5% from the measured one (12 crystals, whose mean errors reached 10%), and the static one typically 7% (15, many measured at room temperature, whose mean errors reached 21%)."}, "notes": ["Perturbation theory here doesn't take r²SCAN with spin, so the electronic permittivity is HSE06's, on the same structure.", "The indices and the reflectance, at normal incidence, hold well below the gap and above the vibrations, and the polarisability is by Clausius and Mossotti's relation. A single permittivity is a mean over directions, and the single index and the reflectance follow from the mean electronic permittivity. The principal indices are listed lowest first, and the birefringence is their spread.", "Tensors have x along a and y in the plane of a and b, and a Born tensor is that of the atom at its site's listed position, with a row for each direction of the field. An element's sites are numbered in the structure's order.", "The listed frequencies are harmonic, at Γ and transverse, with each degenerate set given once. Stability away from Γ wasn't calculated.", "The remaining notes are on the crystal's structure and ground state.", "The crystal's structure is within 0.1 Å of space group P6_3/mmc.", "In our tests on five chlorides and bromides, the gap in r²SCAN with a U was up to 1.5 eV too narrow. We have tested no fluoride, whose gap may be several eV too narrow.", "r²SCAN+U can choose the wrong magnetic order, or give one to a crystal that really has none.", "With a U, an order of the d orbitals can distort a crystal far more than it really does."], "values": {"static_permittivity": 6.42, "electronic_permittivity": 2.3, "ionic_permittivity": 4.12, "refractive_index": 1.52, "principal_refractive_indices": [1.512, 1.515, 1.521], "birefringence": 0.009, "reflectance_below_the_gap": 0.042, "electronic_polarisability_Å3_per_formula_unit": 5.26, "static_permittivity_tensor": [[6.04, 0, 0], [0, 6.22, 0], [0, 0, 6.99]], "electronic_permittivity_tensor": [[2.3, 0, 0], [0, 2.29, 0], [0, 0, 2.31]], "born_charges_e": [{"site": "Rb1", "mean": 1.25, "tensor": [[1.27, 0, 0], [0, 1.26, 0], [0, 0, 1.21]]}, {"site": "Rb2", "mean": 1.26, "tensor": [[1.28, 0, 0], [0, 1.27, 0], [0, -0.01, 1.24]]}, {"site": "Co1", "mean": 2.32, "tensor": [[2.32, 0, 0], [0, 2.32, 0], [0, 0.01, 2.31]]}, {"site": "Co2", "mean": 2.17, "tensor": [[2.07, 0, 0], [0, 2.1, -0.03], [0, -0.04, 2.33]]}, {"site": "F1", "mean": -1.11, "tensor": [[-0.83, 0, 0], [0, -1.21, 0], [0, 0, -1.29]]}, {"site": "F2", "mean": -1.18, "tensor": [[-0.85, 0, 0], [0, -1.53, -0.42], [0, -0.42, -1.16]]}, {"site": "F3", "mean": -1.12, "tensor": [[-1.14, -0.12, 0], [-0.13, -0.97, 0], [0, 0, -1.27]]}, {"site": "F4", "mean": -1.18, "tensor": [[-1.37, -0.28, -0.38], [-0.29, -1.03, -0.22], [-0.38, -0.22, -1.13]]}], "infrared_active_frequencies_cm-1": [51, 84, 85, 90, 91, 100, 113, 114, 115, 128, 140, 146, 147, 170, 180, 183, 187, 199, 206, 222, 229, 232, 234, 255, 261, 263, 266, 268, 334, 340, 353, 402, 403, 405, 423, 464, 501], "permittivity_that_each_adds": [0.01, 0.0, 0.1, 0.03, 0.03, 0.56, 0.0, 0.5, 0.5, 0.01, 0.0, 0.01, 0.02, 0.01, 0.02, 0.05, 0.01, 0.08, 0.11, 0.35, 0.45, 0.0, 0.37, 0.0, 0.01, 0.0, 0.0, 0.0, 0.03, 0.03, 0.3, 0.0, 0.24, 0.25, 0.0, 0.05, 0.0], "other_optical_frequencies_cm-1": [52, 59, 59, 79, 79, 82, 88, 92, 95, 97, 103, 108, 108, 111, 114, 116, 122, 135, 135, 136, 150, 174, 177, 182, 194, 210, 213, 217, 220, 222, 222, 230, 232, 241, 242, 250, 252, 266, 269, 312, 317, 352, 359, 363, 368, 406, 415, 421, 515, 520], "highest_polar_longitudinal_frequency_cm-1": 501}, "measured": ["Measured on RbCoF3 (Pm-3m): electronic permittivity 2.18 (infrared reflectivity fit).", "Measured on RbCoF3 (Pm-3m): highest zone-centre phonon 372.6 cm⁻¹ (infrared reflectivity fit).", "Measured on RbCoF3 (Pm-3m): refractive index 1.511 (at 589 nm).", "Measured on RbCoF3 (Pm-3m): static permittivity 6.32 (infrared reflectivity fit)."], "structure": {"cell": {"a": 5.903, "b": 10.235, "c": 14.494}, "sites": [["Rb", "4c", 0, 0.0007, 0.25], ["Rb", "8f", 0, 0.3323, 0.0937], ["Co", "4a", 0, 0, 0], ["Co", "8f", 0, 0.3339, 0.6549], ["F", "4c", 0, 0.5164, 0.25], ["F", "8f", 0, 0.1654, 0.5801], ["F", "8g", 0.2273, 0.7403, 0.25], ["F", "16h", 0.2492, 0.0843, 0.0788]], "relaxed_in": "r²SCAN+U (U = 2.3 eV on Co)", "starting_structure": "a calculated one from the Materials Project"}, "ground_state": {"method": "r²SCAN+U", "program": "dft", "energy_above_hull_meV_per_atom": 9, "magnetic_order": "ferrimagnetic"}, "notes_on_the_results": {"notes": ["Of the 4.12 that the ions add to the mean permittivity, 0.56 comes from the vibration at 100 cm⁻¹ (kinetic energy 64% Rb, 19% Co and 17% F), 0.50 from that at 115 cm⁻¹ (59% Rb, 22% Co and 20% F) and 0.50 from that at 114 cm⁻¹ (59% Rb, 22% Co and 19% F). The polar vibrations' mean frequency, weighted by what each adds and taken over inverse squares, is 147 cm⁻¹.", "The lowest optical vibration's kinetic energy is 43% Rb, 29% F and 28% Co, and the highest one's 94% F.", "The structure's symmetry forbids piezoelectricity.", "For comparison, the crystal was relaxed again and calculated wholly in PBEsol, with a U of 3.32 eV on Co. Its volume there is 0.8% smaller. Its gap on the k-mesh is then 3.22 eV. That gives a mean electronic permittivity of 2.57 and a static one of 7.48, with the lowest vibration at 47 cm⁻¹. That relaxation, and any run in PBEsol with phonons or Berry phases, count in this record's times, but not in its values.", "The remaining notes are on the crystal's structure and ground state.", "The crystal's relaxation began in space group P6_3/mmc with 30 atoms in the primitive cell, and didn't keep that symmetry.", "The crystal lies 9 meV per atom above another structure of this formula, one built by analogy with a form of NaCoF₃, in space group Pm-3m."]}, "run_times": {"this_property": ["r²SCAN+U finite-difference Γ-point phonons with their ground state (30 atoms, 24 k-points, spin-polarised): 13 min on 16 vCPUs (Intel Xeon).", "r²SCAN+U single point with Berry-phase polarisation, 31 runs (30 atoms, 32 k-points, spin-polarised): 21 to 83 s each on 16 vCPUs, summing to 27 min.", "HSE06 single point (30 atoms, 9 k-points, spin-polarised): 3.3 min on 16 vCPUs (Intel Xeon).", "HSE06 DFPT permittivity and Born charges with their ground state (30 atoms, 9 k-points, further k-points of its own for the field's response, spin-polarised): 14 min on 32 vCPUs (Intel Xeon).", "PBEsol+U single point, 2 runs (30 atoms, 24 k-points, spin-polarised): 36 to 55 s each on 4 vCPUs (Intel Xeon).", "PBEsol+U search for the lowest filling of the orbitals (30 atoms, 9 k-points, spin-polarised, light settings): 14 min on 4 vCPUs (Intel Xeon).", "PBEsol+U relaxation, 2 runs (30 atoms, spin-polarised): 35 s (24 k-points, 6 steps) and 43 s (147 k-points, 2 steps) on 16 vCPUs (Intel Xeon).", "PBEsol+U single point with band energies, 2 runs (30 atoms, 147 k-points, spin-polarised): 75 s (bands at 68 k-points) and 77 s (bands at 27 k-points) on 16 vCPUs (Intel Xeon).", "PBEsol+U DFPT Γ-point phonons, permittivity and Born charges with their ground state (30 atoms, 24 k-points, spin-polarised): 34 min on 16 vCPUs (Intel Xeon).", "Together these used 30 vCPU-hours."]}}